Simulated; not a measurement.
{"formula": "LaMgZnIn", "space_group": "F-43m", "property": "relaxed structure and formation energy", "method": {"name": "r²SCAN", "program": "dft", "known_error": "On alloys and other crystals with few anions or none in our tests, it missed measured formation enthalpies by 0.05 eV per atom and volumes by 1.5% on average. Its competing phases and elements may have used any of our builds. Put on one zero, their energies agreed within 0.13 meV per atom in nine of ten, but about one magnetic run in fifty ended in another state."}, "notes": ["A learned potential took the relaxation's first steps, and DFT finished it. No distortion of lower symmetry was looked for, except any that an order of spins or orbitals brings, so the crystal may be unstable against one.", "The hull is built from a list of measured and predicted phases of these elements, in the same method. Most of those were relaxed by a learned potential and then loosely by DFT, which in a few left the potential's cell as it was.", "The states at the Fermi level are averaged over about 0.1 eV.", "Our list of phases has no other structure of this formula, so none was compared."], "structure": {"cell": {"a": 7.321}, "sites": [["La", "4a", 0, 0, 0], ["Mg", "4b", 0.5, 0.5, 0.5], ["Zn", "4c", 0.25, 0.25, 0.25], ["In", "4d", 0.75, 0.75, 0.75]], "relaxed_in": "r²SCAN", "before_relaxation": {"source": "a calculated one from the Alexandria database", "space_group": "F-43m", "cell": {"a": 7.354}, "sites": [["La", "4a", 0, 0, 0], ["Mg", "4b", 0.5, 0.5, 0.5], ["Zn", "4c", 0.25, 0.25, 0.25], ["In", "4d", 0.75, 0.75, 0.75]]}}, "values": {"formation_energy_eV_per_atom": -0.391, "energy_above_hull_meV_per_atom": 85, "cohesive_energy_eV_per_atom": 2.77, "band_gap_eV": 0.0, "states_at_fermi_level_per_eV_per_atom": 0.28, "unenhanced_sommerfeld_coefficient_mJ_per_K2_per_mol_of_atoms": 0.65, "density_g_per_cm3": 5.81, "volume_Å3_per_atom": 24.53, "magnetic_order": "none", "dimensions_of_bonding": 3, "is_polar": false, "nearest_neighbours_Å": {"La–In": 3.17, "Mg–Zn": 3.17}, "neighbours": {"La": "4 In at 3.17 Å, 4 Zn at 3.17 Å and 6 Mg at 3.66 Å", "Mg": "4 Zn at 3.17 Å, 4 In at 3.17 Å and 6 La at 3.66 Å", "Zn": "4 Mg at 3.17 Å and 4 La at 3.17 Å", "In": "4 La at 3.17 Å and 4 Mg at 3.17 Å"}, "shortest_distances_of_other_pairs_Å": {"Zn–In": 3.66}, "lowest_mixture_of_other_formulas": [{"formula": "La3Mg4In4", "space_group": "Immm", "share_of_atoms": 0.55, "formation_energy_eV_per_atom": -0.523, "structure_is_from": "Alexandria"}, {"formula": "LaMgZn4", "space_group": "P6/mmm", "share_of_atoms": 0.3, "formation_energy_eV_per_atom": -0.329, "structure_is_by_analogy": true}, {"formula": "LaZnIn", "space_group": "P6_3mc", "share_of_atoms": 0.15, "formation_energy_eV_per_atom": -0.6, "structure_is_from": "our own calculations"}], "energy_above_that_mixture_meV_per_atom": 85}, "notes_on_the_results": {"notes": ["The formation energy is relative to double hcp La, hcp Mg, hcp Zn and tetragonal In.", "No lower state came from starting with parallel or opposed spins.", "It has no gap, as the valence and conduction bands overlap, by at least 0.39 eV."]}, "run_times": {"relaxation_and_ground_state": ["The learned potential PET-MAD, first guess at the structure, which DFT may not use (4 atoms): 7 s on 4 vCPUs (AMD EPYC).", "r²SCAN single point, 10 runs: from 5 s (4 atoms, 432 k-points, light settings) to 17 s (8 atoms, 256 k-points, spin-polarised, light settings) on 4 vCPUs (Intel Xeon), summing to 87 s.", "r²SCAN relaxation, 3 runs (4 atoms): from 6 s (7×7×7 k-mesh, 2 steps) to 26 s (13×13×13 k-mesh, 4 steps) on 4 vCPUs (Intel Xeon), summing to 40 s.", "r²SCAN single point with band energies, 4 runs (4 atoms, 432 k-points): from 7 s (bands at 44 k-points) to 18 s (bands at 258 k-points) on 4 vCPUs (Intel Xeon), summing to 40 s.", "Together these used 12 vCPU-minutes."]}}